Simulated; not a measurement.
{"formula": "SrZn2MnF8", "space_group": "I-4", "property": "orbital make-up of the electronic states", "method": {"name": "r²SCAN+U (U = 1.7 eV on Mn), with Löwdin's projections of the states", "program": "our DFT code", "known_error": "In our tests on eleven compounds of Cr to Ni, VASP's U, which acts on other orbitals than our DFT code's, gave the d states 1 to 9 points more of the valence edge, in one made the lowest empty state another band's, and moved the d states' centre up by up to 0.4 eV and the anion's p down by up to 0.6 in the five where those were compared, while another choice of orbitals often changes a share by 10 to 60% of itself."}, "notes": ["Our DFT code projects the states on free atoms' orbitals, made orthogonal by Löwdin's method, and our own script averages over energy, so counts and shares are approximate.", "A shell's centre is the mean energy of the middle 80% of its filled states, over all its element's atoms, and its marks are the means around their 10% and 90% points. Its count includes its share of the bonds, so a formally empty shell has one too.", "What a shell has below the lowest energy that is counted, as in the 2s bands of N, O and F, is left out, so its count can be short.", "In our tests against measurement (in arXiv:1505.05245 and arXiv:2007.11150), r²SCAN put the d states of Zn and Cd 1.6 to 3.2 eV too high.", "Energies are from the valence-band top, and states are counted down to −12 eV, or −17 for Zn 3d. A shell may have gaps between its marks, so its centre is a mean and needn't be a level. Weight in a distant band can pull a mark far out, and the centre too.", "The U lowers the filled states of the shell that it acts on and raises the empty ones, so these figures depend on its size.", "The shares of the highest filled and the lowest empty state are means over any states that are degenerate with them. Those within 0.3 eV can differ, since a flatter band nearby can outweigh that state.", "The empty d shell of Sr is projected on for the shares, and not for the counts.", "The d shell of Sr is wide enough to take in part of the neighbours' states, so its weight in the filled states can be too high.", "The remaining notes are on the crystal's structure and ground state.", "In our tests on five chlorides and bromides, the gap in r²SCAN with a U was up to 1.5 eV too narrow. We have tested no fluoride, whose gap may be several eV too narrow.", "r²SCAN+U can choose the wrong magnetic order, or give one to a crystal that really has none."], "caution": "Some of these results are doubtful; see the notes after them.", "values": {"filled_shells": {"Zn 3d": {"electrons_per_atom": 9.9, "centre_eV": -3.81, "lower_mark_eV": -5.2, "upper_mark_eV": -1.8}, "Mn 3d": {"electrons_per_atom": 5.1, "centre_eV": -1.05, "lower_mark_eV": -3.8, "upper_mark_eV": -0.1}, "F 2p": {"electrons_per_atom": 5.8, "centre_eV": -3.17, "lower_mark_eV": -5.1, "upper_mark_eV": -1.7}}, "shares_within_0.3_eV_of_the_valence_band_top_percent": {"Mn 3d": 68, "F 2p": 28, "Zn 3d": 3, "the rest": 2}, "shares_within_0.3_eV_of_the_conduction_band_bottom_percent": {"F 2p": 5, "the rest": 95}, "shares_of_the_highest_filled_state_percent": {"Mn 3d": 66, "F 2p": 30, "Zn 3d": 3, "the rest": 1}, "shares_of_the_lowest_empty_state_percent": {"F 2p": 3, "the rest": 97}, "other_spins_edge_below_the_valence_band_top_eV": 1.21, "other_spins_edge_above_the_conduction_band_bottom_eV": 0.3, "top_and_bottom_have_opposite_spins": false}, "structure": {"cell": {"a": 5.276, "c": 11.105}, "sites": [["Sr", "2a", 0, 0, 0], ["Zn", "2b", 0, 0, 0.5], ["Zn", "2c", 0, 0.5, 0.25], ["Mn", "2d", 0, 0.5, 0.75], ["F", "8g", 0.1612, 0.2614, 0.5934], ["F", "8g", 0.1925, 0.7601, 0.1695]], "relaxed_in": "r²SCAN+U (U = 1.7 eV on Mn)", "starting_structure": "a calculated one from the Alexandria database"}, "ground_state": {"method": "r²SCAN+U", "program": "our DFT code", "energy_above_hull_meV_per_atom": 44, "magnetic_order": "ferromagnetic", "kind_of_order_is_decided_in_this_method": false}, "notes_on_the_results": {"notes": ["The rest of the states lies in shells that aren't named, such as most elements' outer s, or in no orbital, as between the atoms. At the conduction-band bottom it is so large that the named shells are a poor description. Most metals' empty p shells aren't projected on, so their neighbours' counts and shares take in part of that weight.", "The remaining notes are on the crystal's structure and ground state.", "The magnetic order is undecided, since the lowest states are too close to rank with confidence.", "The gap depends on the order: in r²SCAN+U and on the same k-points, another state, with opposed spins and no net moment, has a gap that is 0.20 eV wider."]}, "run_times": {"this_property": ["Our DFT code, r²SCAN+U single point with density of states, 2 runs (12 atoms, 6×6×6 k-mesh, 12×12×12 k-mesh for the density of states, spin-polarised): 51 to 91 s each on 16 vCPUs (AMD EPYC).", "Of these, the runs added for the analysis of the shells (methods run: r²SCAN+U) used 24 vCPU-minutes.", "Of these, the runs added for the analysis of the band edges (methods run: r²SCAN+U) used 14 vCPU-minutes.", "A calculation may also rest on runs that weren't added for it."]}}